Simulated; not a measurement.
{"formula": "C6H24Cl6N3Sb", "space_group": "P-1", "property": "electric field gradients and quadrupole couplings", "method": {"name": "r²SCAN+rVV10", "program": "dft", "known_error": "In our tests on 74 crystals, 83 quadrupole couplings of various elements lay typically 10% from the measured ones, and within 25% four times in five, though small ones can be far off."}, "notes": ["The gradients are for atoms at rest. Vzz is the tensor's principal value of largest size. A coupling is the size of eQVzz/h, for the isotope's tabulated quadrupole moment Q (Stone, IAEA, INDC(NDS)-0833, 2021). A site's number counts its element's sites in the structure's order.", "Spin–orbit coupling is left out, which can move the gradients at and beside Sb. In our tests it moved some heavy elements' by next to nothing, and Bi's in Bi₂Se₃ by over half.", "Our tests had no ²H, and no ¹⁴N in a molecule. Where water or a CH₃, NH₃ or NH₄ group turns, a measured coupling is an average, and can be far smaller.", "The remaining notes are on the crystal's structure and ground state.", "In a crystal of molecules, the gap in r²SCAN+rVV10 was typically 35 to 45% narrower than by G₀W₀ in our tests."], "structure": {"cell": {"a": 9.456, "b": 9.834, "c": 10.833, "alpha": 66.04, "beta": 77.92, "gamma": 77.37}, "sites": [["N", "2i", 0.0494, 0.4227, 0.3526], ["N", "2i", 0.3184, 0.0375, 0.6982], ["N", "2i", 0.4469, 0.5807, 0.6485], ["H", "2i", -0.0034, 0.6618, 0.6502], ["H", "2i", 0.0435, 0.4798, 0.8954], ["H", "2i", 0.0376, 0.509, 0.6157], ["H", "2i", 0.0713, 0.6596, 0.0176], ["H", "2i", 0.0623, 0.3241, 0.847], ["H", "2i", 0.1197, 0.3768, 0.425], ["H", "2i", 0.1828, 0.5842, 0.232], ["H", "2i", 0.1718, 0.0414, 0.8702], ["H", "2i", 0.2046, 0.4269, 0.1841], ["H", "2i", 0.2549, 0.9774, 0.679], ["H", "2i", 0.3082, 0.7756, 0.9212], ["H", "2i", 0.276, 0.5453, 0.8929], ["H", "2i", 0.2945, 0.1495, 0.637], ["H", "2i", 0.326, 0.8501, 0.0405], ["H", "2i", 0.3136, 0.3711, 0.8721], ["H", "2i", 0.3395, 0.1035, 0.8528], ["H", "2i", 0.3713, 0.6755, 0.6419], ["H", "2i", 0.3957, 0.5135, 0.6239], ["H", "2i", 0.3948, 0.3928, 0.9937], ["H", "2i", 0.4256, 0.5928, 0.2159], ["H", "2i", 0.4262, 1.0007, 0.6699], ["H", "2i", 0.4721, 0.8434, 0.9093], ["H", "2i", 0.4598, 0.4183, 0.1946], ["H", "2i", 0.4632, 0.39, 0.4243], ["Sb", "2i", 0.1725, 0.9854, 0.3533], ["C", "2i", 0.0161, 0.5958, 0.1173], ["C", "2i", 0.1254, 0.509, 0.2162], ["C", "2i", 0.2899, 0.0179, 0.8447], ["C", "2i", 0.3533, 0.8617, 0.9341], ["C", "2i", 0.361, 0.4504, 0.8924], ["C", "2i", 0.491, 0.5021, 0.7875], ["Cl", "2i", 0.0289, 0.8102, 0.3318], ["Cl", "2i", 0.1431, 0.8029, 0.6681], ["Cl", "2i", 0.2007, 0.1277, 0.1107], ["Cl", "2i", 0.2612, 0.4036, 0.5648], ["Cl", "2i", 0.3613, 0.1535, 0.3692], ["Cl", "2i", 0.3913, 0.8066, 0.3364]], "relaxed_in": "r²SCAN+rVV10", "starting_structure": "a calculated one from the Materials Project"}, "values": {"sites": {"N1": {"Vzz_1e21_V_per_m2": 1.56, "asymmetry": 0.15, "isotope": "14N", "quadrupole_coupling_size_MHz": 0.773, "highest_NQR_line_MHz": 0.609}, "N2": {"Vzz_1e21_V_per_m2": 1.61, "asymmetry": 0.16, "isotope": "14N", "quadrupole_coupling_size_MHz": 0.797, "highest_NQR_line_MHz": 0.629}, "N3": {"Vzz_1e21_V_per_m2": 1.81, "asymmetry": 0.22, "isotope": "14N", "quadrupole_coupling_size_MHz": 0.894, "highest_NQR_line_MHz": 0.719}, "H1": {"Vzz_1e21_V_per_m2": 2.83, "asymmetry": 0.02, "isotope": "2H", "quadrupole_coupling_size_MHz": 0.196, "highest_NQR_line_MHz": 0.148}, "H2": {"Vzz_1e21_V_per_m2": 2.8, "asymmetry": 0.03, "isotope": "2H", "quadrupole_coupling_size_MHz": 0.194, "highest_NQR_line_MHz": 0.147}, "H3": {"Vzz_1e21_V_per_m2": 2.72, "asymmetry": 0.03, "isotope": "2H", "quadrupole_coupling_size_MHz": 0.188, "highest_NQR_line_MHz": 0.143}, "H4": {"Vzz_1e21_V_per_m2": 2.81, "asymmetry": 0.03, "isotope": "2H", "quadrupole_coupling_size_MHz": 0.194, "highest_NQR_line_MHz": 0.147}, "H5": {"Vzz_1e21_V_per_m2": 2.77, "asymmetry": 0.03, "isotope": "2H", "quadrupole_coupling_size_MHz": 0.192, "highest_NQR_line_MHz": 0.145}, "H6": {"Vzz_1e21_V_per_m2": 2.92, "asymmetry": 0.03, "isotope": "2H", "quadrupole_coupling_size_MHz": 0.202, "highest_NQR_line_MHz": 0.153}, "H7": {"Vzz_1e21_V_per_m2": 2.7, "asymmetry": 0.07, "isotope": "2H", "quadrupole_coupling_size_MHz": 0.186, "highest_NQR_line_MHz": 0.143}, "H8": {"Vzz_1e21_V_per_m2": 2.7, "asymmetry": 0.06, "isotope": "2H", "quadrupole_coupling_size_MHz": 0.186, "highest_NQR_line_MHz": 0.142}, "H9": {"Vzz_1e21_V_per_m2": 2.69, "asymmetry": 0.07, "isotope": "2H", "quadrupole_coupling_size_MHz": 0.186, "highest_NQR_line_MHz": 0.142}, "H10": {"Vzz_1e21_V_per_m2": 2.87, "asymmetry": 0.03, "isotope": "2H", "quadrupole_coupling_size_MHz": 0.198, "highest_NQR_line_MHz": 0.15}, "H11": {"Vzz_1e21_V_per_m2": 2.79, "asymmetry": 0.03, "isotope": "2H", "quadrupole_coupling_size_MHz": 0.193, "highest_NQR_line_MHz": 0.146}, "H12": {"Vzz_1e21_V_per_m2": 2.77, "asymmetry": 0.03, "isotope": "2H", "quadrupole_coupling_size_MHz": 0.192, "highest_NQR_line_MHz": 0.145}, "H13": {"Vzz_1e21_V_per_m2": 2.83, "asymmetry": 0.01, "isotope": "2H", "quadrupole_coupling_size_MHz": 0.195, "highest_NQR_line_MHz": 0.147}, "H14": {"Vzz_1e21_V_per_m2": 2.77, "asymmetry": 0.03, "isotope": "2H", "quadrupole_coupling_size_MHz": 0.192, "highest_NQR_line_MHz": 0.145}, "H15": {"Vzz_1e21_V_per_m2": 2.78, "asymmetry": 0.03, "isotope": "2H", "quadrupole_coupling_size_MHz": 0.192, "highest_NQR_line_MHz": 0.146}, "H16": {"Vzz_1e21_V_per_m2": 2.73, "asymmetry": 0.06, "isotope": "2H", "quadrupole_coupling_size_MHz": 0.189, "highest_NQR_line_MHz": 0.145}, "H17": {"Vzz_1e21_V_per_m2": 2.9, "asymmetry": 0.04, "isotope": "2H", "quadrupole_coupling_size_MHz": 0.201, "highest_NQR_line_MHz": 0.152}, "H18": {"Vzz_1e21_V_per_m2": 2.63, "asymmetry": 0.02, "isotope": "2H", "quadrupole_coupling_size_MHz": 0.182, "highest_NQR_line_MHz": 0.137}, "H19": {"Vzz_1e21_V_per_m2": 2.83, "asymmetry": 0.03, "isotope": "2H", "quadrupole_coupling_size_MHz": 0.196, "highest_NQR_line_MHz": 0.148}, "H20": {"Vzz_1e21_V_per_m2": 2.69, "asymmetry": 0.06, "isotope": "2H", "quadrupole_coupling_size_MHz": 0.186, "highest_NQR_line_MHz": 0.142}, "H21": {"Vzz_1e21_V_per_m2": 2.87, "asymmetry": 0.03, "isotope": "2H", "quadrupole_coupling_size_MHz": 0.198, "highest_NQR_line_MHz": 0.15}, "H22": {"Vzz_1e21_V_per_m2": 2.74, "asymmetry": 0.04, "isotope": "2H", "quadrupole_coupling_size_MHz": 0.189, "highest_NQR_line_MHz": 0.144}, "H23": {"Vzz_1e21_V_per_m2": 2.68, "asymmetry": 0.06, "isotope": "2H", "quadrupole_coupling_size_MHz": 0.185, "highest_NQR_line_MHz": 0.142}, "H24": {"Vzz_1e21_V_per_m2": 2.73, "asymmetry": 0.03, "isotope": "2H", "quadrupole_coupling_size_MHz": 0.189, "highest_NQR_line_MHz": 0.143}, "Sb": {"Vzz_1e21_V_per_m2": -17.0, "asymmetry": 0.24, "isotope": "121Sb", "quadrupole_coupling_size_MHz": 223, "highest_NQR_line_MHz": 66.1}, "C1": {"Vzz_1e21_V_per_m2": 0.88, "asymmetry": 0.15}, "C2": {"Vzz_1e21_V_per_m2": 4.02, "asymmetry": 0.14}, "C3": {"Vzz_1e21_V_per_m2": 3.93, "asymmetry": 0.2}, "C4": {"Vzz_1e21_V_per_m2": 0.88, "asymmetry": 0.43}, "C5": {"Vzz_1e21_V_per_m2": 0.82, "asymmetry": 0.13}, "C6": {"Vzz_1e21_V_per_m2": 3.89, "asymmetry": 0.17}, "Cl1": {"Vzz_1e21_V_per_m2": 14.0, "asymmetry": 0.08, "Vzz_axis": "towards a neighbouring Sb", "isotope": "35Cl", "quadrupole_coupling_size_MHz": 27.7, "highest_NQR_line_MHz": 13.9}, "Cl2": {"Vzz_1e21_V_per_m2": 2.05, "asymmetry": 0.68, "Vzz_axis": "at 42° to the line to its nearest atom, an H", "isotope": "35Cl", "quadrupole_coupling_size_MHz": 4.05, "highest_NQR_line_MHz": 2.18}, "Cl3": {"Vzz_1e21_V_per_m2": 18.5, "asymmetry": 0.06, "Vzz_axis": "towards a neighbouring Sb", "isotope": "35Cl", "quadrupole_coupling_size_MHz": 36.5, "highest_NQR_line_MHz": 18.2}, "Cl4": {"Vzz_1e21_V_per_m2": -2.27, "asymmetry": 0.64, "Vzz_axis": "at 82° to the line to its nearest atom, an H", "isotope": "35Cl", "quadrupole_coupling_size_MHz": 4.49, "highest_NQR_line_MHz": 2.39}, "Cl5": {"Vzz_1e21_V_per_m2": 7.6, "asymmetry": 0.34, "Vzz_axis": "at 82° to the line to its nearest atom, an H", "isotope": "35Cl", "quadrupole_coupling_size_MHz": 15.0, "highest_NQR_line_MHz": 7.65}, "Cl6": {"Vzz_1e21_V_per_m2": 18.9, "asymmetry": 0.09, "Vzz_axis": "towards a neighbouring Sb", "isotope": "35Cl", "quadrupole_coupling_size_MHz": 37.3, "highest_NQR_line_MHz": 18.7}}}, "ground_state": {"method": "r²SCAN+rVV10", "program": "dft", "energy_above_hull_meV_per_atom": 38, "magnetic_order": "none"}, "notes_on_the_results": {"notes": ["By Löwdin's projections, Cl1's p orbital along the axis of Vzz holds 1.65 electrons, and the two across it 1.94 each on average; Cl3's p orbital along the axis of Vzz holds 1.58 electrons, and the two across it 1.94 each on average; Cl6's p orbital along the axis of Vzz holds 1.58 electrons, and the two across it 1.94 each on average. These counts move charge from anions to cations, so they compare only between sites with like neighbours, and to about 0.03 electron. In our tests such counts followed large changes of a gradient, but not always those of about 10%."]}, "run_times": {"this_property": ["r²SCAN+rVV10 single point with electric field gradients (80 atoms, 48 k-points): 44 s on 16 vCPUs (Intel Xeon).", "r²SCAN+rVV10 single point (80 atoms, 48 k-points): 98 s on 16 vCPUs (Intel Xeon).", "Together these used 38 vCPU-minutes."]}}